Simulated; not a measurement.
{"formula": "Al4Sb3As", "space_group": "P-43m", "property": "a dopant's or impurity's charge states, levels and formation energy", "of": {"defect": "P on As's site"}, "series": ["Guests on As's site in Al4Sb3As (P-43m)", "P on As's site in different crystals"], "results": {"r²SCAN+rVV10": {"method": {"name": "r²SCAN+rVV10 supercell at one k-point, searched from several starting structures in PBEsol, corrected for its size, and set against HSE06's band edges, with the energies of the states that are stable or nearly so from a larger supercell of 96 atoms at four k-points", "program": "VASP 6.6.1 for the supercells and the alignment of the band edges, and our DFT code for the host's permittivities, gap in HSE06 and competing phases, with our own scripts for the search, the relaxations and the size correction", "known_error": "As it's run here, against 16 measured levels of s and p elements on a site (12 in Si or Ge), this method was 0.09 eV off on average, or 7% of the gap (34% at worst), where guessing mid-gap is 31% off. That passed our mark. It gave no value for 2 more. The tests of the method as it's run here weren't blind: the calculation, and our rules for which values count, were refined after results on those cases had been seen, though nothing was fitted to them. Formation energies were checked only for 8 interstitial 3d metals in Si, and were 0.43 eV (16%) from measured ones on average, and mostly too low.", "formation_energies": "They are VASP's, all shifted by under 0.01 eV, which is our DFT code's difference from it on single points at a charge of 0, each with its own elements. That is because VASP's PAW files here are lighter."}, "values": {"host_band_gap_in_HSE06_eV": 1.42, "stable_charges": [0], "transition_levels": [], "formation_energy_with_fermi_level_at_valence_band_top_eV": {"0": 0.2}, "formation_energy_with_fermi_level_in_mid_gap_eV": 0.2, "growth_for_these_energies": {"favours_the_defect": "most", "chemical_potentials_from_elements_at_0_K_eV": {"P": -0.98, "As": -0.74}, "in_equilibrium_with": ["the phases into which the crystal would decompose, in its place", "solid AlAs from the Materials Project", "solid AlP from the Materials Project"]}}, "bader_charges": {"method": "Bader's partition of r²SCAN+rVV10's density in our DFT code, on VASP's structures and spins, in units of e. They are usually much smaller than formal charges.", "by_the_cell's_charge": {"0": {"guest": -2.16, "atom_that_it_replaces": -2.03, "nearest_neighbours": [{"element": "Al", "count": 4, "mean_charge": 1.93, "in_the_perfect_crystal": 1.91}]}}}, "second_code": {"method": "Our DFT code repeated the stable states in r²SCAN+rVV10 as single points on VASP's structures and spins, with its own PAW files and its own energies of the elements. It then searched each for a lower electronic state, with the spin free and the atoms held. The structures, the band edges, any change in a larger supercell and any hydrogen-like estimate are taken from the first calculation, so those aren't checked.", "formation_energy_from_the_elements_in_mid_gap": {"VASP_eV": -0.04, "dft_eV": -0.04}, "search_by_charge": {"0": "It found no state more than 0.05 eV lower."}}}, "HSE06": {"method": {"name": "HSE06 supercell at one k-point, with the atoms relaxed from where r²SCAN+rVV10 left them after a search in PBEsol, and corrected for its size, with r²SCAN+rVV10's changes of energy in a larger supercell of 96 atoms at four k-points", "program": "Our DFT code, after the semilocal runs in VASP 6.6.1, with our own scripts for the search, the relaxations and the size correction", "known_error": "As it's run here, against 18 measured levels of s and p elements on a site (13 in Si or Ge), this method was 0.08 eV off on average, or 9% of the gap (36% at worst), and mostly too high, where guessing mid-gap is 32% off. That passed our mark. The tests of the method as it's run here weren't blind: the calculation, and our rules for which values count, were refined after results on those cases had been seen, though nothing was fitted to them."}, "values": {"host_band_gap_eV": 1.42, "stable_charges": [0], "transition_levels": []}}, "DD-RSH-CAM": {"method": {"name": "DD-RSH-CAM supercell at one k-point, with the atoms relaxed from where r²SCAN+rVV10 left them after a search in PBEsol, and corrected for its size, with r²SCAN+rVV10's changes of energy in a larger supercell of 96 atoms at four k-points", "program": "Our DFT code, after the semilocal runs in VASP 6.6.1, with our own scripts for the search, the relaxations and the size correction", "known_error": "As it's run here, against 16 measured levels of s and p elements on a site (13 in Si or Ge), this method was 0.10 eV off on average, or 10% of the gap (42% at worst), and mostly too high, where guessing mid-gap is 31% off. That passed our mark. It gave no value for 2 more. The tests of the method as it's run here weren't blind: the calculation, and our rules for which values count, were refined after results on those cases had been seen, though nothing was fitted to them."}, "values": {"host_band_gap_eV": 1.47, "stable_charges": [0], "transition_levels": []}}}, "agreement": "The functionals r²SCAN+rVV10, HSE06 and DD-RSH-CAM agree that this defect stays neutral, with no donor or acceptor level. These results aren't independent: the hybrids start from r²SCAN+rVV10's structures and spins, or from each other's, and try no other charge, and r²SCAN+rVV10 takes HSE06's band edges.", "formation_energy_from_the_elements_in_mid_gap": {"about": "The guest comes from its element at 0 K, and any atom that it replaces returns to its own, so no compound limits their chemical potentials. The Fermi level is in the middle of HSE06's gap, and each method has its own lowest charge there. The elements have r²SCAN's structures and magnetic orders in each method, but for weak moments and moves worth under 0.05 eV, and any change that r²SCAN found in a larger supercell is added in each. Unless it's noted otherwise, the r²SCAN and rev-vdW-DF2 values are VASP's, shifted by our DFT code's difference from it on single points in r²SCAN. The HSE06 value comes from the same code and supercells as its levels, with no dispersion forces. The rev-vdW-DF2 value comes from single points in VASP on r²SCAN's structures and spins, at each charge within 0.5 eV of the lowest in r²SCAN. HSE06's and rev-vdW-DF2's formation energies haven't been checked against measurements.", "r²SCAN+rVV10": {"program": "VASP, shifted towards our DFT code", "charge": 0, "energy_eV": -0.04}, "HSE06": {"program": "our DFT code", "charge": 0, "energy_eV": -0.04, "by_charge_with_fermi_level_at_valence_band_top_eV": {"0": -0.04}}, "rev-vdW-DF2": {"program": "VASP, shifted towards our DFT code", "charge": 0, "energy_eV": -0.12}, "agreement": {"on_the_sign": "too near zero to tell", "spread_eV": 0.08}}, "explaining_quantities": {"about": "These are for the first supercell, and the charges that came out stable, except those whose energy is only an estimate. Each functional relaxes from the last one's structure, and stops once it's predicted to gain under 8 meV more (16 in r²SCAN, after its first step), so distances may be a few hundredths of an Å off its own minimum, or still the last one's. One k-point can split bonds that should be equal, by as much as 6% for a soft centre in a narrow gap, and so a splitting of that size doesn't show a real distortion. A guest's move off its site may be false too. Orbitals are Kohn–Sham ones at the supercell's one k-point, which misses the band edges, and count from that functional's own valence-band top with no correction for the cell's charge, so they aren't transition levels. The nearest atoms needn't all be bonded.", "host_band_edges_on_r²SCAN+rVV10's_structure_with_the_mean_potentials_aligned": {"r²SCAN+rVV10": {"valence_band_top_eV": 0.0, "conduction_band_bottom_eV": 1.13}, "HSE06": {"valence_band_top_eV": -0.26, "conduction_band_bottom_eV": 1.17}}, "host_static_permittivity_in_r²SCAN_principal_values": [11.3, 11.3, 11.3], "r²SCAN+rVV10": {"moments_and_shares": "within VASP's atomic spheres", "nearest_atoms_of_the_replaced_atom_Å": {"Al": [2.51, 2.51, 2.51, 2.51]}, "by_charge": {"0": {"no_atom_moved_in_this_functional": true, "nearest_atoms_Å": {"Al": [2.43, 2.43, 2.43, 2.43]}, "guest_off_its_site_Å": 0.0, "largest_move_of_a_host_atom_Å": 0.08, "the_cell's_moment_μB": 0, "highest_filled_orbital": {"eV": -0.48, "percent_on_the_guest": 1}, "lowest_empty_orbital": {"eV": 1.63, "percent_on_the_guest": 1}}}}, "HSE06": {"moments_and_shares": "Hirshfeld's and Voronoi's, in our DFT code", "nearest_atoms_of_the_replaced_atom_Å": {"Al": [2.51, 2.51, 2.51, 2.51]}, "by_charge": {"0": {"no_atom_moved_in_this_functional": true, "nearest_atoms_Å": {"Al": [2.44, 2.44, 2.44, 2.44]}, "guest_off_its_site_Å": 0.0, "largest_move_of_a_host_atom_Å": 0.08, "the_cell's_moment_μB": 0, "highest_filled_orbital": {"eV": -0.52, "percent_on_the_guest": 1}, "lowest_empty_orbital": {"eV": 1.96, "percent_on_the_guest": 2}}}}, "DD-RSH-CAM": {"moments_and_shares": "Hirshfeld's and Voronoi's, in our DFT code", "nearest_atoms_of_the_replaced_atom_Å": {"Al": [2.51, 2.51, 2.51, 2.51]}, "by_charge": {"0": {"no_atom_moved_in_this_functional": true, "nearest_atoms_Å": {"Al": [2.43, 2.43, 2.43, 2.44]}, "guest_off_its_site_Å": 0.0, "largest_move_of_a_host_atom_Å": 0.08, "the_cell's_moment_μB": 0, "highest_filled_orbital": {"eV": -0.51, "percent_on_the_guest": 1}, "lowest_empty_orbital": {"eV": 2.01, "percent_on_the_guest": 2}}}}}, "structure": {"host": {"relaxed_in": "r²SCAN+rVV10", "relaxed_by": "our DFT code", "cell": {"a": 6.035}, "sites": [["Al", "4e", 0.2401, 0.2401, 0.2401], ["Sb", "3c", 0, 0.5, 0.5], ["As", "1a", 0, 0, 0]], "starting_structure": "an ordered model of a disordered alloy, made by putting other elements into a structure from the Materials Project or the Crystallography Open Database and relaxing it with the learned potential PET-OMat"}, "defect_in_r²SCAN+rVV10": {"supercell_vectors_Å": [[-6.035, -6.035, 6.035], [-6.035, 6.035, 6.035], [-6.035, 0.0, -12.07]], "the_16_nearest_atoms_from_the_guest_by_charge_Å": {"0": [["Al", 1.4, -1.4, -1.4], ["Al", -1.4, -1.41, 1.4], ["Al", -1.41, 1.4, -1.4], ["Al", 1.41, 1.4, 1.4], ["Sb", 0.0, 3.0, 3.0], ["Sb", 0.0, 3.0, -3.0], ["Sb", 0.0, -3.0, 3.0], ["Sb", -3.01, 3.0, 0.0], ["Sb", 3.01, 3.0, 0.0], ["Sb", 3.0, -0.01, 3.0], ["Sb", 3.0, -3.0, -0.01], ["Sb", 0.0, -3.0, -3.0], ["Sb", -3.0, -0.01, 3.01], ["Sb", -3.01, 0.0, -3.0], ["Sb", -3.0, -3.0, 0.0], ["Sb", 3.01, -0.01, -3.01]]}}}, "notes": {"on all the methods": ["Charges from +2 to −2 were calculated, in a supercell of 48 atoms whose images lie 10.5 Å apart. There, at one mean-value k-point, away from Γ, VASP relaxed 22 defect structures with PBEsol, and then, with r²SCAN+rVV10, the best at each charge that the defect held. A relaxation stops, often at its first step in the second functional, once it is predicted to gain under 4 meV more in the first or 8 meV in the second (16 after its first step), and that gain is counted. One that runs out of steps may have up to 50 meV left. The size correction (after Kumagai and Oba) uses a static permittivity of 11.3. Of the structures in PBEsol, 4 began from random distortions, at a charge of 0. Where PBEsol left other forms near the best there, the lowest few were relaxed in r²SCAN+rVV10 too. Last, one in PBEsol began from the best structure of a nearby charge. That stage found no clearly lower state that is counted.", "An electron that might trap itself beside it wasn't sought.", "Only the nearest neighbours are listed, so longer bonds may be left out.", "Every value leaves out spin–orbit coupling, which in r²SCAN+rVV10 narrows the host's gap by 0.18 eV (16%).", "The host was relaxed with its symmetry kept. On a coarser k-mesh that both codes took, VASP's gap with the supercell's PAW files differs from our DFT code's in HSE06 by +0.018 eV (+1.3%), and in DD-RSH-CAM by +0.088 eV (+6.0%). The conduction-band bottom is set by our DFT code's gap, so depths below it from VASP's cells would change by as much against VASP's own.", "DD-RSH-CAM's share of exact exchange comes from the electronic permittivity in r²SCAN, and wasn't made self-consistent. Fitted to the screening in the random-phase approximation on r²SCAN's bands, its inverse range is 1.16 Å⁻¹.", "The search can still miss a lower structure. In 91 settled defects of a random sample, twelve further random starting structures at each charge that they held lowered the least energy at some Fermi level by over 0.1 eV in 11, in r²SCAN's first supercell. The median of those falls was 0.4 eV (17% of the gap), and the largest 1.9 eV. Counting unstable charges too, 27 of 424 states fell by over 0.1 eV. This record's values include no such further random structures.", "To scale any error here, 0.1 eV is 7% of this crystal's gap in HSE06. The tests and other runs of ours that the methods' notes cite mostly used earlier builds of the programs."], "on r²SCAN+rVV10": ["Aligned by the mean electrostatic potential, HSE06's valence-band top lies 0.26 eV below r²SCAN+rVV10's, and its conduction-band bottom 0.04 eV above r²SCAN+rVV10's, whose gap is 1.13 eV with the supercell's settings. Unless it is said below, a deep level stays put while those edges move, so its depth changes by that edge's shift.", "With r²SCAN+rVV10, VASP also relaxed the states that are stable or nearly so in a larger supercell, of 96 atoms whose images lie 14.8 Å apart, and corrected them likewise. That changed their energies by 0.00 eV at 0. In that cell they and the perfect crystal were last relaxed with four k-points in place of one, which by itself changed their energies by up to 0.01 eV. The results include those changes, while the structures are the first cell's. Any other charge takes the change of the nearest one that was repeated. Counting from the valence-band top, the first cell alone gave no level in the gap.", "The defect is neutral at every Fermi level, with no level in the gap.", "At a charge of 0, it has 4 Al at 2.43 Å, where As had 4 Al at 2.51 Å.", "These energies put the crystal 26 meV per atom above its competing phases of other formulas, which is within the functional's error, so it is taken as level with them, which narrows the chemical potentials' range or fixes them.", "These numbers aren't settled, and are only for information. With the Fermi level at the valence-band top, the formation energy came out at 5.04 eV at a charge of +2.", "With the Fermi level at the valence-band top, the formation energy is 5.25 eV at a charge of +1. By these runs that charge is never stable, and in a larger cell the defect may not keep it.", "The chemical potentials rest on energies at 0 K in r²SCAN+rVV10, by our DFT code, of the elements, the host and any competing phases, each relaxed within its symmetry and searched for lower magnetic states in small cells. Those phases were picked from lists of known and predicted crystals by earlier calculations and learned potentials' estimates, so one may have been missed. Unmeasured cells that seem to be only the host with a little of the guest weren't counted.", "The formation energy depends only on the difference between the two chemical potentials, and other pairs may give the same."], "on HSE06": ["Our DFT code then relaxed the perfect cell and three of the defect's structures in HSE06, on the same lattice but without dispersion forces. The perfect cell's atoms moved by up to 0.01 Å, which gained 0.00 eV, and the defect's structures were given the same moves beforehand. The valence-band top and the gap of 1.42 eV are HSE06's by our DFT code for the crystal's own cell, whose atoms were relaxed likewise, but on a k-mesh and with its symmetry kept. That hardly changed the gap.", "At each structure's end our DFT code searched for a lower electronic state, with the net spin free. The atoms were held in that search, so it can miss a state that is lower only once they have moved. For the states that count it found none more than 0.03 eV lower.", "With r²SCAN+rVV10, VASP also relaxed the states that are stable or nearly so in a larger supercell, of 96 atoms whose images lie 14.8 Å apart, and corrected them likewise. That changed their energies by 0.00 eV at 0. In that cell they and the perfect crystal were last relaxed with four k-points in place of one, which by itself changed their energies by up to 0.01 eV. HSE06 wasn't run in that cell, and its energies at those charges are given the same changes. Any other charge takes the change of the nearest one that was repeated.", "The defect is neutral at every Fermi level, with no level found in the gap. No positive state was found to be stable in the gap. No negative state was found to be stable in the gap.", "Counting from the valence-band top, the study from r²SCAN+rVV10's energies, in the same gap, has no level in the gap.", "At a charge of 0, it has 4 Al at 2.44 Å, where As had 4 Al at 2.52 Å.", "The defect's own relaxation in HSE06 gained 0.02 eV at +2, 0.01 eV at +1 and 0.00 eV at 0."], "on DD-RSH-CAM": ["Our DFT code then relaxed the perfect cell and three of the defect's structures in DD-RSH-CAM, on the same lattice but without dispersion forces. The perfect cell's atoms hardly moved. The valence-band top and the gap of 1.47 eV are DD-RSH-CAM's by our DFT code for the crystal's own cell, whose atoms were relaxed likewise, but on a k-mesh and with its symmetry kept. That hardly changed the gap. DD-RSH-CAM's share of exact exchange falls from 100% at short range to 10% at long range, which is the inverse of the crystal's electronic permittivity, and is half way between at 0.4 Å.", "At each structure's end our DFT code searched for a lower electronic state, with the net spin free. The atoms were held in that search, so it can miss a state that is lower only once they have moved. For the states that count it found none more than 0.03 eV lower.", "With r²SCAN+rVV10, VASP also relaxed the states that are stable or nearly so in a larger supercell, of 96 atoms whose images lie 14.8 Å apart, and corrected them likewise. That changed their energies by 0.00 eV at 0. In that cell they and the perfect crystal were last relaxed with four k-points in place of one, which by itself changed their energies by up to 0.01 eV. DD-RSH-CAM wasn't run in that cell, and its energies at those charges are given the same changes. Any other charge takes the change of the nearest one that was repeated.", "The defect is neutral at every Fermi level, with no level found in the gap. No positive state was found to be stable in the gap. No negative state was found to be stable in the gap.", "Counting from the valence-band top, the study from r²SCAN+rVV10's energies, in HSE06's gap of 1.4 eV, has no level in the gap.", "At a charge of 0, it has 4 Al at 2.43 Å, where As had 4 Al at 2.51 Å.", "The defect's own relaxation in DD-RSH-CAM gained 0.01 eV at +2, 0.01 eV at +1 and 0.00 eV at 0."]}, "run_times": ["HSE06 single point, with a search for lower states, in our DFT code (48 atoms): 87 s on 8 vCPUs (AMD EPYC).", "HSE06 relaxation, with a search for lower states, in our DFT code (48 atoms): 15 s on one H200.", "HSE06 band edges of the host in our DFT code (8 atoms): 7 s on 16 vCPUs (AMD EPYC).", "HSE06 relaxation of the host's own cell in our DFT code (8 atoms): 12 s on 8 vCPUs (Intel Xeon).", "HSE06 band edges of the host in our DFT code (8 atoms): 7 s on 8 vCPUs (AMD EPYC).", "HSE06 relaxation, with a search for lower states, in our DFT code, 3 runs (48 atoms): 154 to 776 s each on 8 vCPUs (Intel Xeon).", "DD-RSH-CAM single point, with a search for lower states, in our DFT code (48 atoms): 124 s on 8 vCPUs (AMD EPYC).", "DD-RSH-CAM relaxation, with a search for lower states, in our DFT code, 4 runs (48 atoms): 78 to 1,005 s each on 8 vCPUs (AMD EPYC, Intel Xeon).", "DD-RSH-CAM band edges of the host in our DFT code (8 atoms): 8 s on 16 vCPUs (AMD EPYC).", "DD-RSH-CAM relaxation of the host's own cell in our DFT code (8 atoms): 22 s on 8 vCPUs (Intel Xeon).", "DD-RSH-CAM band edges of the host in our DFT code (8 atoms): 44 s on 8 vCPUs (Intel Xeon).", "HSE06 single point of a reference in our DFT code, 2 runs (2 to 4 atoms): 9 to 28 s each on 8 vCPUs (AMD EPYC).", "r²SCAN+rVV10 single point, with a search for lower states, in our DFT code, 2 runs (48 atoms): 94 to 100 s each on 8 vCPUs (Intel Xeon).", "r²SCAN+rVV10 single point of a reference in our DFT code, 2 runs (2 to 4 atoms): 6 to 8 s each on 8 vCPUs (Intel Xeon)."]}